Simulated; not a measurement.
{"formula": "Sr2CuGe2O7", "space_group": "P-42_1m", "property": "relaxed structure and formation energy", "method": {"name": "r²SCAN", "program": "dft", "known_error": "On oxides and halides in our tests, it missed measured formation enthalpies by 0.07 eV per atom and volumes by 1% on average. Its competing phases and elements may have used one too. Put on one zero, their energies agreed within 0.13 meV per atom in nine of ten, but about one magnetic run in fifty ended in another state."}, "notes": ["A learned potential took the relaxation's first steps, and DFT finished it. No distortion of lower symmetry was looked for, except any that an order of spins or orbitals brings, so the crystal may be unstable against one.", "The hull is built from a list of measured and predicted phases of these elements, in the same method. Most of those were relaxed by a learned potential and then loosely by DFT, which in a few left the potential's cell as it was.", "In our tests the cohesive energies of 22 transition metals missed by 0.4 eV per atom on average, and a compound carries its elements' errors in proportion.", "A label such as O1 counts that element's sites, in the structure's order.", "The formation energy is relative to fcc Sr (ferromagnetic in r²SCAN, unlike the real metal; the moments lower that metal by about 8 meV per Sr atom), fcc Cu, diamond Ge and O₂ molecules.", "Our list of phases has no other structure of this formula, so none was compared.", "r²SCAN can choose the wrong magnetic order, or give one to a crystal that really has none."], "caution": "Some of these results are doubtful; see the notes after them.", "structure": {"cell": {"a": 8.295, "c": 5.209}, "sites": [["Sr", "4e", 0.1652, 0.6652, 0.4906], ["Cu", "2a", 0, 0, 0], ["Ge", "4e", 0.3595, 0.8595, 0.033], ["O", "2c", 0, 0.5, 0.8281], ["O", "4e", 0.3656, 0.8656, 0.7025], ["O", "8f", 0.0852, 0.1809, 0.8131]], "relaxed_in": "r²SCAN", "before_relaxation": {"source": "a calculated one from the Materials Project", "space_group": "P-42_1m", "cell": {"a": 8.385, "c": 5.281}, "sites": [["Sr", "4e", 0.1653, 0.6653, 0.4891], ["Cu", "2a", 0, 0, 0], ["Ge", "4e", 0.3593, 0.8593, 0.0325], ["O", "2c", 0, 0.5, 0.8256], ["O", "4e", 0.3655, 0.8655, 0.7031], ["O", "8f", 0.0864, 0.1806, 0.8124]]}}, "values": {"formation_energy_eV_per_atom": -2.181, "energy_above_hull_meV_per_atom": 49, "cohesive_energy_eV_per_atom": 5.11, "band_gap_eV": 1.17, "gap_is_direct": true, "least_direct_gap_eV": 1.17, "density_g_per_cm3": 4.6, "volume_Å3_per_atom": 14.93, "magnetic_order": "antiferromagnetic", "kind_of_order_is_decided_in_this_method": true, "net_moment_μB_per_formula_unit": 0.0, "dimensions_of_bonding": 3, "is_polar": false, "nearest_neighbours_Å": {"Ge–O": 1.72, "Cu–O": 1.92, "Sr–O": 2.6}, "neighbours": {"Sr": "8 O at 2.60 to 2.96 Å", "Cu": "4 O at 1.92 Å [CuO₄ tetrahedron, angles 105 to 119°]", "Ge": "4 O (1 at 1.72, 2 at 1.75 and 1 at 1.80 Å) [GeO₄ tetrahedron, angles 101 to 118°]", "O1": "2 Ge at 1.80 Å (133° apart) and 2 Sr at 2.62 Å", "O2": "1 Ge at 1.72 Å and 3 Sr (1 at 2.60 and 2 at 2.69 Å)", "O3": "1 Ge at 1.75 Å, 1 Cu at 1.92 Å (Ge–O–Cu 122°) and 2 Sr at 2.61 and 2.96 Å"}, "shortest_distances_of_other_pairs_Å": {"Cu–Ge": 3.21, "Sr–Ge": 3.3, "Ge–Ge": 3.3, "Sr–Sr": 3.88}, "lowest_mixture_of_other_formulas": [{"formula": "SrGeO3", "space_group": "P-1", "share_of_atoms": 0.833, "formation_energy_eV_per_atom": -2.521, "structure_is_from": "the Materials Project"}, {"formula": "CuO", "space_group": "C2/c", "share_of_atoms": 0.167, "formation_energy_eV_per_atom": -0.771, "structure_is_from": "the Materials Project"}], "energy_above_that_mixture_meV_per_atom": 49}, "notes_on_the_results": {"notes": ["Through its 8 O, Sr shares a face with 1 Sr, edges with 4 Sr and 3 Ge, and corners with 4 Cu and 3 Ge. Through its 4 O, Cu shares corners with 8 Sr and 4 Ge. Through its 4 O, Ge shares edges with 3 Sr, and corners with 3 Sr, 2 Cu and 1 Ge (Ge–O–Ge 133°).", "The relaxed crystal is itself among the listed phases, one from the Materials Project, and the Materials Project or the COD lists a sample in its space group.", "The band gap is direct, at a point near k = (0, 0, 0.14). The valence bands are as high at Γ, to within 0.01 eV. Here k is in the reciprocal axes of the conventional cell.", "Without a U, the gap in r²SCAN of a compound with moments on an open d shell can be several times too narrow."]}, "run_times": {"relaxation_and_ground_state": ["The learned potential PET-MAD, first guess at the structure, which DFT may not use (24 atoms): 16 s on 4 vCPUs (AMD EPYC).", "r²SCAN single point, 6 runs (24 atoms): from 18 s (54 k-points, light settings) to 38 s (72 k-points, spin-polarised, light settings) on 4 vCPUs (AMD EPYC), summing to 3.0 min.", "r²SCAN single point, 8 runs (spin-polarised): from 13 s (24 atoms, 54 k-points, light settings) to 30 s (48 atoms, 32 k-points, light settings) on 16 vCPUs (AMD EPYC), summing to 3.0 min.", "r²SCAN relaxation (24 atoms, 54 k-points, spin-polarised, 7 steps): 30 s on 16 vCPUs (AMD EPYC).", "r²SCAN single point with band energies, 3 runs (24 atoms, 175 k-points, spin-polarised): from 30 s (bands at 5 k-points) to 50 s (bands at 43 k-points) on 16 vCPUs (AMD EPYC), summing to 2.1 min.", "Together these used 1.7 vCPU-hours."]}}